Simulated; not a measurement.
{"formula": "LiScSi2O6", "space_group": "C2/c", "property": "surface energy and band edges", "of": {"face": "(1 0 0)", "termination": "half a plane of O, with O at 0.16 Å, Si at 0.66 Å, half a plane of O at 2.30 Å and LiSc at 3.41 Å beneath it as cut"}, "method": {"name": "r²SCAN on a slab, with HSE06 for the band edges that are marked so", "program": "dft", "known_error": "In our tests on ten faces, ionisation energies were on average 0.4 eV off in HSE06 and 0.8 in r²SCAN, and up to 1.1 and 1.7 too low (MgO), and seven faces' affinities 0.3 and 0.4 eV off on average, and up to 0.9 and 1.2; the surface energy is untested."}, "notes": ["The band edges are the crystal's own, and leave out the face's states in the gap.", "The cut isn't flat, but goes round some atoms.", "The slab is bare and stoichiometric. A learned potential (PET-OMat) chose its cut and starting positions, from which r²SCAN relaxed it, with its middle held. A reconstruction may have been missed.", "The remaining notes are on the crystal's structure and ground state.", "The gap in r²SCAN is typically 20 to 30% too narrow, by our tests."], "caution": "Some of these results are doubtful; see the notes after them.", "structure": {"cell": {"a": 9.783, "b": 8.986, "c": 5.359, "beta": 110.36}, "sites": [["Li", "4e", 0, 0.2545, 0.25], ["Sc", "4e", 0, 0.6065, 0.25], ["Si", "8f", 0.2002, 0.0866, 0.7225], ["O", "8f", 0.1212, 0.4159, 0.1583], ["O", "8f", 0.1279, 0.2483, 0.6499], ["O", "8f", 0.1455, 0.0102, 0.948]], "relaxed_in": "r²SCAN", "starting_structure": "a measured one from the Crystallography Open Database", "slab": {"atoms": 100, "thickness_A": 22.9, "surface_cell": {"a": 5.36, "b": 8.99, "gamma": 90.0}}}, "values": {"surface_energy_J_per_m2": 1.25, "ionisation_energy_eV": 8.48, "electron_affinity_eV": 2.84, "ionisation_energy_hse06_eV": 9.32, "electron_affinity_hse06_eV": 2.24, "gap_at_face_eV": 5.16, "filled_surface_states_above_valence_top_eV": 0.27, "empty_surface_states_below_conduction_bottom_eV": 0.21, "tensile_surface_stress_averaged_over_directions_N_per_m": -0.6, "outer_atoms_move_out_from_slab_middle_A": {"O": -1.75}}, "ground_state": {"method": "r²SCAN", "program": "dft", "energy_above_hull_meV_per_atom": 0, "magnetic_order": "none"}, "notes_on_the_results": {"notes": ["Relaxing moves O atoms by up to 2.2 Å, so the values are of a face that has rearranged, and may no longer end as it was cut.", "The cut breaks 8.3 Li–O (2.07 Å) and 8.3 Sc–O (2.01 Å) bonds per nm², besides 8.3 Li–O (2.79 Å) contacts, for the two new faces together."]}, "run_times": {"this_property": ["The learned potential PET-OMat, first guess at the structure, which DFT may not use (20 atoms): 11 s on 4 vCPUs (AMD EPYC).", "The learned potential PET-OMat, screening and relaxations of candidate slabs, 3 runs (at most 128 atoms): from 4.1 min (1 face) to 13 min (15 faces) on 16 vCPUs, summing to 22 min.", "r²SCAN relaxation in a fixed cell (40 atoms, 9 k-points, cell with vacuum, 6 steps): 4 s on one H100 GPU.", "r²SCAN relaxation in a fixed cell, 5 runs (cell with vacuum): from 24 s (60 atoms, 6 k-points, 7 steps) to 42 s (80 atoms, 9 k-points, 8 steps) on 16 vCPUs (Intel Xeon), summing to 2.7 min.", "r²SCAN single point, 7 runs (cell with vacuum): from 18 s (60 atoms, 6 k-points) to 49 s (80 atoms, 16 k-points) on 16 vCPUs (Intel Xeon), summing to 3.8 min.", "r²SCAN single point, 4 runs: from 11 s (20 atoms, 4×4×4 k-mesh) to 59 s (40 atoms, 6 k-points, cell with vacuum) on 4 vCPUs (Intel Xeon), summing to 1.9 min.", "r²SCAN single point with band energies, 3 runs (cell with vacuum): from 46 s (60 atoms, 16 k-points, bands at 29 k-points) to 82 s (80 atoms, 16 k-points, bands at 20 k-points) on 16 vCPUs (Intel Xeon), summing to 3.2 min.", "r²SCAN single point with band energies, 2 runs (20 atoms, bands at 1 k-point): 8 s (30 k-points) and 9 s (36 k-points) on 4 vCPUs (Intel Xeon).", "HSE06 single point with band energies (20 atoms, 30 k-points, bands at 5 k-points): 32 s on 16 vCPUs (Intel Xeon).", "HSE06 single point, 2 runs (6 k-points, cell with vacuum): 62 s (40 atoms) and 2.9 min (60 atoms) on 16 vCPUs (Intel Xeon).", "Together these used 9.9 vCPU-hours and 4 s of an H100.", "These runs were for 3 cuts of its faces together."]}}